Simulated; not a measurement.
{"formula": "Ba2CaCu2HgO6", "space_group": "P4/mmm", "property": "altermagnetism and spin splitting", "method": {"name": "r²SCAN+U (U = 3 eV on Cu)", "program": "dft", "known_error": "Its classing of a given order agreed with a second analysis for all 137 antiferromagnets in our tests, so it is as sure as the calculated order and structure."}, "notes": ["The values leave out spin–orbit coupling.", "The remaining notes are on the crystal's structure and ground state.", "In our tests on ten oxides and oxychlorides of divalent Cu, the gap in r²SCAN with a U missed measured ones by 0.4 eV on average, and was from 1.0 too narrow to 0.4 too wide.", "r²SCAN+U can choose the wrong magnetic order, or give one to a crystal that really has none."], "values": {"is_altermagnet": false, "largest_spin_moment_within_a_sphere_μB": 0.55}, "structure": {"cell": {"a": 3.874, "c": 12.791}, "sites": [["Ba", "2g", 0, 0, 0.2704], ["Ca", "1a", 0, 0, 0], ["Cu", "2h", 0.5, 0.5, 0.1178], ["Hg", "1d", 0.5, 0.5, 0.5], ["O", "2h", 0.5, 0.5, 0.3457], ["O", "4i", 0, 0.5, 0.1215]], "relaxed_in": "r²SCAN+U (U = 3 eV on Cu)", "starting_structure": "a calculated one from the Materials Project"}, "ground_state": {"method": "r²SCAN+U", "program": "dft", "energy_above_hull_meV_per_atom": 2, "magnetic_order": "antiferromagnetic"}, "notes_on_the_results": {"notes": ["In the calculated order, spins are opposed in all of the Cu–Cu pairs at 3.01 Å and in all at 3.87 Å. The real crystal's pattern can be another.", "It isn't an altermagnet, since a translation takes one spin's atoms to the other's, which makes the two spins' bands the same at every k-point. None of the orders that were searched is one."]}}